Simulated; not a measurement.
{"formula": "Rb3H6TeO6Cl3", "space_group": "R-3c", "property": "infrared spectrum", "method": {"name": "r²SCAN, from the harmonic vibrations at Γ and the Born charges", "program": "dft", "known_error": "In our tests of r²SCAN on 200 measured infrared and Raman lines of 41 crystals, half of the frequencies were within 1.6% and nine in ten within 7%, soft ones worst, but no intensity was compared with a measurement."}, "notes": ["By symmetry, the optical modes are 8A1g + 18Eg, seen in Raman spectra alone; 10A2u + 19Eu, seen in infrared spectra alone; and 9A1u + 10A2g, seen in neither.", "Only a few kinds of bond are examined in naming a mode's motion, so it may also stretch others.", "The lines are at their harmonic, transverse frequencies, and a negative one is imaginary. Stability away from Γ wasn't calculated. Intensities are areas, averaged over directions and for a mole of the formula as it's written. A relative one has the largest as 100, and is null where symmetry forbids the line. Brackets give the direction of the field that is absorbed. Only the main shares of the kinetic energy are given.", "Harmonic stretches of bonds to H lie several per cent above the real ones.", "The values leave out spin–orbit coupling.", "The remaining notes are on the crystal's structure and ground state.", "The gap in r²SCAN is typically 20 to 30% too narrow, by our tests."], "caution": "Some of these results are doubtful; see the notes after them.", "values": {"infrared_active_lines": 29, "strongest_line_cm-1": 3411, "its_intensity_km_per_mol": 6071, "total_intensity_km_per_mol": 13135, "highest_polar_longitudinal_frequency_cm-1": 3440, "lines": [{"frequency_cm-1": -15, "symmetry": "A2u (∥ c)", "relative_intensity": 1, "raman_active": false, "kinetic_energy": "Rb 52%, Cl 22%"}, {"frequency_cm-1": 21, "symmetry": "A2g", "relative_intensity": null, "raman_active": false, "kinetic_energy": "Rb 88%"}, {"frequency_cm-1": 32, "symmetry": "Eg", "relative_intensity": null, "raman_active": true, "kinetic_energy": "Rb 94%"}, {"frequency_cm-1": 35, "symmetry": "Eu (⊥ c)", "relative_intensity": 0, "raman_active": false, "kinetic_energy": "Rb 45%, Cl 29%"}, {"frequency_cm-1": 39, "symmetry": "Eu (⊥ c)", "relative_intensity": 0, "raman_active": false, "kinetic_energy": "Rb 56%, Cl 20%"}, {"frequency_cm-1": 52, "symmetry": "A2g", "relative_intensity": null, "raman_active": false, "kinetic_energy": "Cl 69%, O 19%"}, {"frequency_cm-1": 54, "symmetry": "Eg", "relative_intensity": null, "raman_active": true, "kinetic_energy": "Rb 50%, Cl 31%, O 19%"}, {"frequency_cm-1": 57, "symmetry": "A2u (∥ c)", "relative_intensity": 0, "raman_active": false, "kinetic_energy": "Rb 89%"}, {"frequency_cm-1": 67, "symmetry": "A2g", "relative_intensity": null, "raman_active": false, "kinetic_energy": "Rb 85%"}, {"frequency_cm-1": 69, "symmetry": "A1u", "relative_intensity": null, "raman_active": false, "kinetic_energy": "Te 55%, O 33%", "motion": "shifts H₆TeO₆ groups"}, {"frequency_cm-1": 74, "symmetry": "Eg", "relative_intensity": null, "raman_active": true, "kinetic_energy": "Rb 50%, Cl 45%"}, {"frequency_cm-1": 75, "symmetry": "Eu (⊥ c)", "relative_intensity": 0, "raman_active": false, "kinetic_energy": "Rb 71%, Te 16%"}, {"frequency_cm-1": 79, "symmetry": "A1g", "relative_intensity": null, "raman_active": true, "kinetic_energy": "Rb 91%"}, {"frequency_cm-1": 80, "symmetry": "Eg", "relative_intensity": null, "raman_active": true, "kinetic_energy": "Rb 40%, O 37%, Cl 21%"}, {"frequency_cm-1": 84, "symmetry": "A2u (∥ c)", "relative_intensity": 0, "raman_active": false, "kinetic_energy": "Cl 64%, Te 23%"}, {"frequency_cm-1": 84, "symmetry": "Eu (⊥ c)", "relative_intensity": 1, "raman_active": false, "kinetic_energy": "Rb 47%, O 21%, Te 21%"}, {"frequency_cm-1": 91, "symmetry": "Eu (⊥ c)", "relative_intensity": 0, "raman_active": false, "kinetic_energy": "Cl 45%, Te 26%, O 15%"}, {"frequency_cm-1": 103, "symmetry": "A1u", "relative_intensity": null, "raman_active": false, "kinetic_energy": "Rb 91%"}, {"frequency_cm-1": 103, "symmetry": "Eg", "relative_intensity": null, "raman_active": true, "kinetic_energy": "O 53%, Rb 41%"}, {"frequency_cm-1": 127, "symmetry": "Eg", "relative_intensity": null, "raman_active": true, "kinetic_energy": "O 54%, Cl 36%"}, {"frequency_cm-1": 133, "symmetry": "A1g", "relative_intensity": null, "raman_active": true, "kinetic_energy": "Cl 49%, O 41%"}, {"frequency_cm-1": 137, "symmetry": "A2g", "relative_intensity": null, "raman_active": false, "kinetic_energy": "Cl 79%"}, {"frequency_cm-1": 141, "symmetry": "A2u (∥ c)", "relative_intensity": 0, "raman_active": false, "kinetic_energy": "Cl 84%"}, {"frequency_cm-1": 149, "symmetry": "Eu (⊥ c)", "relative_intensity": 3, "raman_active": false, "kinetic_energy": "Cl 77%"}, {"frequency_cm-1": 151, "symmetry": "Eg", "relative_intensity": null, "raman_active": true, "kinetic_energy": "Cl 76%, O 23%"}, {"frequency_cm-1": 152, "symmetry": "Eu (⊥ c)", "relative_intensity": 2, "raman_active": false, "kinetic_energy": "Cl 82%, Rb 17%"}, {"frequency_cm-1": 154, "symmetry": "A1u", "relative_intensity": null, "raman_active": false, "kinetic_energy": "Cl 88%"}, {"frequency_cm-1": 155, "symmetry": "Eg", "relative_intensity": null, "raman_active": true, "kinetic_energy": "Cl 81%, Rb 17%"}, {"frequency_cm-1": 186, "symmetry": "A2g", "relative_intensity": null, "raman_active": false, "kinetic_energy": "O 66%, Cl 25%", "motion": "turns H₆TeO₆ groups"}, {"frequency_cm-1": 193, "symmetry": "A1g", "relative_intensity": null, "raman_active": true, "kinetic_energy": "O 54%, Cl 42%"}, {"frequency_cm-1": 208, "symmetry": "Eu (⊥ c)", "relative_intensity": 0, "raman_active": false, "kinetic_energy": "O 90%", "motion": "bends H₆TeO₆ groups"}, {"frequency_cm-1": 223, "symmetry": "Eu (⊥ c)", "relative_intensity": 0, "raman_active": false, "kinetic_energy": "O 85%", "motion": "bends H₆TeO₆ groups"}, {"frequency_cm-1": 267, "symmetry": "A2u (∥ c)", "relative_intensity": 1, "raman_active": false, "kinetic_energy": "O 84%", "motion": "bends H₆TeO₆ groups"}, {"frequency_cm-1": 275, "symmetry": "A1u", "relative_intensity": null, "raman_active": false, "kinetic_energy": "O 83%", "motion": "bends H₆TeO₆ groups"}, {"frequency_cm-1": 306, "symmetry": "A2u (∥ c)", "relative_intensity": 2, "raman_active": false, "kinetic_energy": "O 76%", "motion": "bends H₆TeO₆ groups"}, {"frequency_cm-1": 313, "symmetry": "A2g", "relative_intensity": null, "raman_active": false, "kinetic_energy": "O 95%", "motion": "bends H₆TeO₆ groups"}, {"frequency_cm-1": 329, "symmetry": "A1g", "relative_intensity": null, "raman_active": true, "kinetic_energy": "O 93%", "motion": "bends H₆TeO₆ groups"}, {"frequency_cm-1": 330, "symmetry": "Eu (⊥ c)", "relative_intensity": 1, "raman_active": false, "kinetic_energy": "O 70%, Te 20%", "motion": "bends H₆TeO₆ groups"}, {"frequency_cm-1": 337, "symmetry": "A1u", "relative_intensity": null, "raman_active": false, "kinetic_energy": "O 81%", "motion": "bends H₆TeO₆ groups"}, {"frequency_cm-1": 338, "symmetry": "Eu (⊥ c)", "relative_intensity": 0, "raman_active": false, "kinetic_energy": "O 71%, Te 19%", "motion": "bends H₆TeO₆ groups"}, {"frequency_cm-1": 339, "symmetry": "Eg", "relative_intensity": null, "raman_active": true, "kinetic_energy": "O 88%", "motion": "bends H₆TeO₆ groups"}, {"frequency_cm-1": 345, "symmetry": "Eg", "relative_intensity": null, "raman_active": true, "kinetic_energy": "O 89%", "motion": "bends H₆TeO₆ groups"}, {"frequency_cm-1": 538, "symmetry": "A2g", "relative_intensity": null, "raman_active": false, "kinetic_energy": "H 94%", "motion": "bends H₆TeO₆ groups"}, {"frequency_cm-1": 548, "symmetry": "Eu (⊥ c)", "relative_intensity": 2, "raman_active": false, "kinetic_energy": "H 89%", "motion": "bends H₆TeO₆ groups"}, {"frequency_cm-1": 567, "symmetry": "Eg", "relative_intensity": null, "raman_active": true, "kinetic_energy": "H 69%, O 31%", "motion": "bends H₆TeO₆ groups"}, {"frequency_cm-1": 585, "symmetry": "A2u (∥ c)", "relative_intensity": 4, "raman_active": false, "kinetic_energy": "H 93%", "motion": "bends H₆TeO₆ groups"}, {"frequency_cm-1": 599, "symmetry": "Eg", "relative_intensity": null, "raman_active": true, "kinetic_energy": "O 75%, H 24%", "motion": "stretches Te–O antisymmetrically"}, {"frequency_cm-1": 606, "symmetry": "Eg", "relative_intensity": null, "raman_active": true, "kinetic_energy": "O 86%", "motion": "stretches Te–O antisymmetrically"}, {"frequency_cm-1": 614, "symmetry": "Eu (⊥ c)", "relative_intensity": 7, "raman_active": false, "kinetic_energy": "H 93%", "motion": "bends H₆TeO₆ groups"}, {"frequency_cm-1": 626, "symmetry": "A2g", "relative_intensity": null, "raman_active": false, "kinetic_energy": "O 96%", "motion": "stretches Te–O symmetrically"}, {"frequency_cm-1": 628, "symmetry": "A1g", "relative_intensity": null, "raman_active": true, "kinetic_energy": "O 97%", "motion": "stretches Te–O symmetrically"}, {"frequency_cm-1": 629, "symmetry": "A2u (∥ c)", "relative_intensity": 4, "raman_active": false, "kinetic_energy": "O 80%, Te 17%", "motion": "stretches Te–O antisymmetrically"}, {"frequency_cm-1": 630, "symmetry": "A1u", "relative_intensity": null, "raman_active": false, "kinetic_energy": "O 68%, H 17%", "motion": "stretches Te–O antisymmetrically"}, {"frequency_cm-1": 649, "symmetry": "Eu (⊥ c)", "relative_intensity": 0, "raman_active": false, "kinetic_energy": "O 73%, Te 16%", "motion": "stretches Te–O antisymmetrically"}, {"frequency_cm-1": 652, "symmetry": "Eu (⊥ c)", "relative_intensity": 10, "raman_active": false, "kinetic_energy": "O 78%, Te 17%", "motion": "stretches Te–O antisymmetrically"}, {"frequency_cm-1": 653, "symmetry": "Eg", "relative_intensity": null, "raman_active": true, "kinetic_energy": "H 92%", "motion": "bends H₆TeO₆ groups"}, {"frequency_cm-1": 692, "symmetry": "A1g", "relative_intensity": null, "raman_active": true, "kinetic_energy": "H 96%", "motion": "bends H₆TeO₆ groups"}, {"frequency_cm-1": 742, "symmetry": "A1u", "relative_intensity": null, "raman_active": false, "kinetic_energy": "H 79%, O 17%", "motion": "bends H₆TeO₆ groups"}, {"frequency_cm-1": 1095, "symmetry": "Eg", "relative_intensity": null, "raman_active": true, "kinetic_energy": "H 92%", "motion": "bends H₆TeO₆ groups"}, {"frequency_cm-1": 1099, "symmetry": "A2g", "relative_intensity": null, "raman_active": false, "kinetic_energy": "H 95%", "motion": "bends H₆TeO₆ groups"}, {"frequency_cm-1": 1099, "symmetry": "Eu (⊥ c)", "relative_intensity": 4, "raman_active": false, "kinetic_energy": "H 93%", "motion": "bends H₆TeO₆ groups"}, {"frequency_cm-1": 1101, "symmetry": "A1u", "relative_intensity": null, "raman_active": false, "kinetic_energy": "H 92%", "motion": "bends H₆TeO₆ groups"}, {"frequency_cm-1": 1102, "symmetry": "A2u (∥ c)", "relative_intensity": 2, "raman_active": false, "kinetic_energy": "H 93%", "motion": "bends H₆TeO₆ groups"}, {"frequency_cm-1": 1102, "symmetry": "A1g", "relative_intensity": null, "raman_active": true, "kinetic_energy": "H 95%", "motion": "bends H₆TeO₆ groups"}, {"frequency_cm-1": 1104, "symmetry": "Eg", "relative_intensity": null, "raman_active": true, "kinetic_energy": "H 91%", "motion": "bends H₆TeO₆ groups"}, {"frequency_cm-1": 1117, "symmetry": "Eu (⊥ c)", "relative_intensity": 5, "raman_active": false, "kinetic_energy": "H 93%", "motion": "bends H₆TeO₆ groups"}, {"frequency_cm-1": 3358, "symmetry": "Eg", "relative_intensity": null, "raman_active": true, "kinetic_energy": "H 94%", "motion": "stretches O–H"}, {"frequency_cm-1": 3365, "symmetry": "A2u (∥ c)", "relative_intensity": 59, "raman_active": false, "kinetic_energy": "H 94%", "motion": "stretches O–H"}, {"frequency_cm-1": 3367, "symmetry": "Eu (⊥ c)", "relative_intensity": 4, "raman_active": false, "kinetic_energy": "H 94%", "motion": "stretches O–H"}, {"frequency_cm-1": 3405, "symmetry": "Eg", "relative_intensity": null, "raman_active": true, "kinetic_energy": "H 94%", "motion": "stretches O–H"}, {"frequency_cm-1": 3408, "symmetry": "A2g", "relative_intensity": null, "raman_active": false, "kinetic_energy": "H 94%", "motion": "stretches O–H"}, {"frequency_cm-1": 3411, "symmetry": "A1u", "relative_intensity": null, "raman_active": false, "kinetic_energy": "H 94%", "motion": "stretches O–H"}, {"frequency_cm-1": 3411, "symmetry": "Eu (⊥ c)", "relative_intensity": 100, "raman_active": false, "kinetic_energy": "H 94%", "motion": "stretches O–H"}, {"frequency_cm-1": 3438, "symmetry": "A1g", "relative_intensity": null, "raman_active": true, "kinetic_energy": "H 94%", "motion": "stretches O–H"}]}, "structure": {"cell": {"a": 14.614, "c": 10.533}, "sites": [["Rb", "18e", 0.4539, 0, 0.25], ["H", "36f", 0.0599, 0.1459, 0.3469], ["Te", "6b", 0, 0, 0], ["Cl", "18e", 0.2349, 0, 0.25], ["O", "36f", 0.022, 0.1197, 0.8995]], "relaxed_in": "r²SCAN", "starting_structure": "a calculated one from the Materials Project"}, "ground_state": {"method": "r²SCAN", "program": "dft", "energy_above_hull_meV_per_atom": 0, "magnetic_order": "none"}, "notes_on_the_results": {"notes": ["The Born charges, as means over directions and each element's atoms, are 1.22 for Rb, 0.58 for H, 4.27 for Te, −1.18 for Cl and −1.32 for O. A line's dipole needn't follow from the mean Born charges, since their principal values run from 0.19 to 1.25 for H and from −1.91 to −0.95 for O.", "The lowest vibration at Γ, at 15i cm⁻¹, is too near zero to tell whether the crystal would distort."]}, "run_times": {"this_property": ["r²SCAN DFPT Γ-point phonons, permittivity and Born charges with their ground state (38 atoms, 3×3×3 k-mesh): 19 min on 16 vCPUs (AMD EPYC)."]}}